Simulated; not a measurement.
{"formula": "Ta0.5Mo0.5", "space_group": "Im-3m", "property": "random alloy", "of": {"alloy": "Ta1-xMox", "x": 0.5}, "method": {"name": "r²SCAN on a special quasirandom cell of 60 atoms, at 0 K and without the entropy of mixing", "program": "The DFT code, and icet 4.0 for the arrangement", "known_error": "In our tests on six alloys of two metals, the mixing energy missed the measured or fitted one by 17 meV per atom on average, and by 48 in Cu–Au."}, "notes": ["Neither end member was found to have moments, and the cell was calculated without spin.", "The distances are means over each shared site's 8 nearest atoms.", "The formation energy is relative to bcc Ta and bcc Mo."], "caution": "Some of these results are doubtful; see the notes after them.", "values": {"mixing_energy_meV_per_atom": -121.3, "interaction_parameter_eV_per_shared_site": -0.485, "formation_energy_eV_per_atom": -0.121, "density_g_per_cm3": 13.77, "volume_Å3_per_atom": 16.69, "volume_above_vegards_law_percent": -0.7, "mean_nearest_neighbour_distances_Å": {"Ta–Ta": 2.83, "Ta–Mo": 2.78, "Mo–Mo": 2.76}}, "structure": {"cell": {"a": 3.22}, "sites": [[{"Ta": 0.5, "Mo": 0.5}, "2a", 0, 0, 0]], "relaxed_in": "r²SCAN", "starting_structure": "one between the relaxed Ta and Mo, both begun in the structure of Ta, which is a measured one from the Crystallography Open Database"}, "ground_state": {"method": "r²SCAN", "program": "dft", "energy_above_hull_meV_per_atom": 78}, "notes_on_the_results": {"notes": ["Among measured and predicted phases the hull is of TaMo (Pm-3m), and lies 199 meV per atom below the end members in this structure, from which the mixing energy is taken.", "The mixing energy takes the end members on their usual meshes, and would be −120.9 meV per atom with them on the cell's own k-points. In our tests on small cells of metals, the k-points left errors of up to 4 meV per atom in the mixing energy.", "The structure is the supercell's average, in Ta's symmetry, and the atoms lie up to 0.10 Å from its sites. A learned potential took the relaxation's first steps, and DFT finished it.", "The crystal lies 78 meV per atom above another structure of this formula, one from OQMD in space group Pm-3m. That structure has a formation energy of −0.199 eV per atom and 16.7 Å³ per atom, and is listed with 2 atoms in its primitive cell. On its own mesh of k-points, that structure's gap is zero in r²SCAN."]}, "run_times": {"this_property": ["r²SCAN single point, 13 runs: from 1 s (1 atom, 15×15×15 k-mesh, light settings) to 19 s (1 atom, 6,000 k-points) on 4 vCPUs, summing to 61 s.", "r²SCAN single point (60 atoms, 100 k-points): 9.7 min on 16 vCPUs (AMD EPYC).", "r²SCAN relaxation, 5 runs (1 atom): from 4 s (14×14×14 k-mesh, 5 steps) to 11 s (24×24×24 k-mesh, 4 steps) on 4 vCPUs, summing to 33 s.", "r²SCAN relaxation (60 atoms, 48 k-points, 6 steps): 35 min on 16 vCPUs (AMD EPYC).", "r²SCAN single point with band energies, 2 runs (1 atom, 14×14×14 k-mesh): 2 s (bands at 376 k-points) and 2 s (bands at 413 k-points) on 4 vCPUs (Intel Xeon).", "r²SCAN single point with density of states (1 atom, 20×20×20 k-mesh): 2 s on 4 vCPUs (Intel Xeon).", "r²SCAN+SOC single point with density of states (1 atom, 20×20×20 k-mesh): 8 s on 4 vCPUs (Intel Xeon).", "The learned potential PET-MAD, first guess at the structure, which DFT may not use (1 atom): 10 s on 4 vCPUs (AMD EPYC).", "The learned potential PET-MAD, relaxations of the shaken end members, with the choice of their supercell (60 atoms): 46 s on 4 vCPUs (AMD EPYC).", "icet and the learned potential PET-MAD, search for a special quasirandom structure, and its relaxation to start DFT from (60 atoms): 28 s on 4 vCPUs (AMD EPYC).", "Together these used 12 vCPU-hours.", "Of these, the runs added for a random alloy's supercell used 12 vCPU-hours.", "Its runs, timed or not, include those on its pure end members."]}}